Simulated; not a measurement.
{"formula": "Sr2Ru3B5", "space_group": "C2", "property": "relaxed structure and formation energy", "method": {"name": "r²SCAN", "program": "dft", "known_error": "On alloys and other crystals with few anions or none in our tests, it missed measured formation enthalpies by 0.05 eV per atom and volumes by 1.5% on average. Its competing phases and elements may have used any of our builds. Put on one zero, their energies agreed within 0.13 meV per atom in nine of ten, but about one magnetic run in fifty ended in another state."}, "notes": ["A learned potential took the relaxation's first steps, and DFT finished it. No distortion of lower symmetry was looked for, except any that an order of spins or orbitals brings, so the crystal may be unstable against one.", "The hull is built from a list of measured and predicted phases of these elements, in the same method. Most of those were relaxed by a learned potential and then loosely by DFT, which in a few left the potential's cell as it was.", "In our tests the cohesive energies of 22 transition metals missed by 0.4 eV per atom on average, and a compound carries its elements' errors in proportion.", "The states at the Fermi level are averaged over about 0.1 eV.", "A label such as Ru1 counts that element's sites, in the structure's order.", "Our list of phases has no other structure of this formula, so none was compared."], "structure": {"cell": {"a": 10.722, "b": 4.093, "c": 7.937, "beta": 123.76}, "sites": [["Sr", "4c", 0.1655, 0, 0.7704], ["Ru", "2a", 0, 0.227, 0], ["Ru", "4c", 0.1351, 0.4923, 0.4074], ["B", "2b", 0, 0.4982, 0.5], ["B", "4c", 0.0362, 0.7314, 0.1232], ["B", "4c", 0.146, 0.0108, 0.3152]], "relaxed_in": "r²SCAN", "before_relaxation": {"source": "a calculated one from the Alexandria database", "space_group": "C2", "cell": {"a": 10.774, "b": 4.116, "c": 7.985, "beta": 123.84}, "sites": [["Sr", "4c", 0.1646, 0, 0.7689], ["Ru", "2a", 0, 0.2287, 0], ["Ru", "4c", 0.1353, 0.493, 0.4071], ["B", "2b", 0, 0.499, 0.5], ["B", "4c", 0.0364, 0.7331, 0.123], ["B", "4c", 0.1459, 0.0108, 0.3145]]}}, "values": {"formation_energy_eV_per_atom": -0.406, "energy_above_hull_meV_per_atom": 21, "cohesive_energy_eV_per_atom": 5.75, "band_gap_eV": 0.0, "states_at_fermi_level_per_eV_per_atom": 0.26, "unenhanced_sommerfeld_coefficient_mJ_per_K2_per_mol_of_atoms": 0.62, "density_g_per_cm3": 6.11, "volume_Å3_per_atom": 14.48, "magnetic_order": "none", "dimensions_of_bonding": 3, "is_polar": true, "nearest_neighbours_Å": {"B–B": 1.66, "Ru–B": 1.95, "Sr–B": 2.77}, "neighbours": {"Sr": "7 B at 2.77 to 3.23 Å and 7 Ru at 3.15 to 3.42 Å [2 more B at 3.49 to 3.50 Å]", "Ru1": "6 B (2 at 2.19, 2 at 2.22 and 2 at 2.27 Å), 2 Ru at 2.92 Å and 4 Sr (2 at 3.19 and 2 at 3.31 Å)", "Ru2": "5 B at 1.95 to 2.27 Å, 3 Ru (2 at 2.90 and 1 at 2.92 Å) and 1 Sr at 3.15 Å", "B1": "2 Ru at 1.95 Å (179° apart) and 4 Sr (2 at 2.77 and 2 at 2.78 Å)", "B2": "2 B at 1.66 and 1.74 Å (133° apart), 3 Ru (1 at 2.12, 1 at 2.19 and 1 at 2.22 Å) and 2 Sr at 2.94 and 2.97 Å", "B3": "1 B at 1.74 Å, 4 Ru (1 at 2.13, 1 at 2.15 and 2 at 2.27 Å) and 3 Sr (1 at 3.02, 1 at 3.17 and 1 at 3.23 Å)"}, "shortest_distances_of_other_pairs_Å": {"Sr–Sr": 3.66}, "lowest_mixture_of_other_formulas": [{"formula": "SrRu2B2", "space_group": "I4/mmm", "share_of_atoms": 0.667, "formation_energy_eV_per_atom": -0.405, "structure_is_from": "Alexandria"}, {"formula": "SrB6", "space_group": "Pm-3m", "share_of_atoms": 0.233, "formation_energy_eV_per_atom": -0.527, "structure_is_from": "the Materials Project"}, {"formula": "SrRuB", "space_group": "P4/nmm", "share_of_atoms": 0.1, "formation_energy_eV_per_atom": -0.34, "structure_is_from": "Alexandria"}], "energy_above_that_mixture_meV_per_atom": 21}, "notes_on_the_results": {"notes": ["The formation energy is relative to fcc Sr (ferromagnetic in r²SCAN, unlike the real metal; the moments lower that metal by about 8 meV per Sr atom), hcp Ru and α-rhombohedral B.", "The relaxed crystal is itself among the listed phases, one from Alexandria.", "No lower state came from starting with parallel spins."]}, "run_times": {"relaxation_and_ground_state": ["The learned potential PET-MAD, first guess at the structure, which DFT may not use (10 atoms): 14 s on 4 vCPUs (AMD EPYC).", "r²SCAN single point, 2 runs (10 atoms): 14 s (240 k-points, light settings) and 15 s (72 k-points, spin-polarised) on 4 vCPUs (AMD EPYC).", "r²SCAN single point, 3 runs (10 atoms): from 12 s (240 k-points, spin-polarised, light settings) to 14 s (672 k-points) on 16 vCPUs (AMD EPYC), summing to 40 s.", "r²SCAN relaxation (10 atoms, 288 k-points, 6 steps): 15 s on 16 vCPUs (AMD EPYC).", "r²SCAN single point with band energies (10 atoms, 300 k-points, bands at 429 k-points): 14 s on 16 vCPUs (AMD EPYC).", "Together these used 21 vCPU-minutes."]}}